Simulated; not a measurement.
{"formula": "LaOS", "space_group": "Cmce", "property": "quasiparticle band gap", "method": {"name": "G₀W₀ from r²SCAN, without phonons or spin–orbit coupling, but for the values that name the coupling", "program": "dft", "known_error": "In our tests on 25 oxides such as SnO₂, CaO and LaAlO₃, G₀W₀ from r²SCAN missed 12 measured band gaps by 0.4 eV on average, either way, and lay 0.3 above 13 edges of absorption."}, "notes": ["For the gap with spin–orbit coupling, each band edge is moved as the coupling moves it in r²SCAN.", "Excitons absorb light below this gap: by some tens of meV in a covalent semiconductor, by up to several tenths of an eV in an oxide, and by 1 to 4 eV where molecular ions or separate groups, such as NO₂⁻ or VO₄³⁻, hold them.", "The DFT code gives the quasiparticle levels, and our own scripts extrapolate them in plane waves and k-points and interpolate them onto a denser mesh of k-points.", "Coordinates of k are in the reciprocal axes of the conventional cell."], "values": {"band_gap_eV": 3.06, "gap_type": "indirect", "valence_top_at": "zone-boundary point k = (1, 0, 0)", "conduction_bottom_at": "near k = (1, 0.25, 0.25)", "least_direct_gap_eV": 3.62, "least_direct_gap_at": "near k = (1, 0.21, 0.21)", "numerical_error_eV": 0.12, "quasiparticle_weight_at_valence_top": 0.78, "quasiparticle_weight_at_conduction_bottom": 0.8, "gap_between_the_same_states_in_r²SCAN_eV": 1.83, "gap_between_the_same_states_with_bare_exchange_eV": 8.7, "band_gap_with_spin_orbit_eV": 3.06, "least_direct_gap_with_spin_orbit_eV": 3.63}, "measured": ["Measured: band gap 2.56 eV (powder, diffuse reflectance).", "Measured: optical gap 2.56 eV (the onset of absorption within the sulphur pairs, at an unstated temperature, by diffuse reflectance, on a powder)."], "structure": {"cell": {"a": 13.271, "b": 5.95, "c": 5.945}, "sites": [["La", "8d", 0.1612, 0, 0], ["O", "8e", 0.25, 0.2442, 0.25], ["S", "8f", 0, 0.1247, 0.625]], "relaxed_in": "r²SCAN", "starting_structure": "a measured one from the Crystallography Open Database"}, "ground_state": {"method": "r²SCAN", "program": "dft", "energy_above_hull_meV_per_atom": 0, "band_gap_eV": 1.83, "magnetic_order": "none"}, "notes_on_the_results": {"notes": ["On 96 k-points, with the screening and the empty bands cut off at 100 eV, G₀W₀'s gap is an unconverged 3.03 eV. Extrapolating the mesh, from 27 and 96 points, changes that by 0.00 eV. Extrapolating the basis, by runs with harder PAW files and cutoffs of up to 260 eV on a coarser mesh, and by a remainder that is fitted to higher cutoffs in small cells, changes it by +0.03 eV. An edge lies between the mesh's points, where the correction is interpolated. The numerical error is about ±0.12 eV, mostly from carrying the basis's effect from the coarser mesh to the edge states.", "Spin–orbit coupling changes r²SCAN's gap by under 0.02 eV."]}, "run_times": {"this_property": ["G₀W₀@r²SCAN quasiparticle energies with their ground state, 5 runs (12 atoms): from 15 s (4 k-points, 579 bands, 100 eV screening cutoff) to 55 s (3×3×3 k-mesh, 579 bands, 100 eV screening cutoff) on 4 vCPUs (AMD EPYC), summing to 3.0 min.", "G₀W₀@r²SCAN quasiparticle energies with their ground state (12 atoms, 4 k-points, 2,280 bands, 260 eV screening cutoff): 51 s on 16 vCPUs (AMD EPYC).", "G₀W₀@r²SCAN quasiparticle energies with their ground state (12 atoms, 96 k-points, 579 bands, 100 eV screening cutoff): 87 s on 60 vCPUs (Intel Xeon).", "r²SCAN single point with band energies, 3 runs (12 atoms, 36 k-points): from 8 s (bands at 11 k-points) to 9 s (bands at 18 k-points) on 4 vCPUs (AMD EPYC), summing to 25 s.", "r²SCAN+SOC single point with band energies (12 atoms, 36 k-points, with a search for the band edges over many further k-points): 22 s on 16 vCPUs (AMD EPYC).", "Together these used 2.0 vCPU-hours."]}}